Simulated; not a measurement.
{"title": "H₂ breaking the Si–O back bond of (*O)₃SiF, on amorphous SiO₂ with 4.1 OH per nm², at site 1", "sort": "cleavage of a back bond", "process": "chemical etching, by neutral molecules or atoms in a vacuum, with no ions, light or solvent", "equation": "(*O)₃SiF + H₂(g) → (*O)₂SiHF + *OH", "notation": "A star marks an atom that is bound to the rest of the solid, a dot a dangling bond, and (g) one molecule or atom in the gas.", "surface": "amorphous SiO₂ with 4.1 OH per nm². On the reacting Si atom, F took the place of OH. The values are those of this slab's site 1 alone, and a glass's other sites can differ widely, even with the same formula.", "molecules": ["H₂, hydrogen"], "series": [{"series": "A molecule breaks one of a surface atom's bonds (the proton's relay: none; the surface: amorphous SiO₂ with 4.1 OH per nm²; the site: 1; the bond: to *O (a back bond); the atom's end groups: F; the atom's bonds to the solid: 3)", "what_changes": "the etchant", "here": "H₂"}, {"series": "A molecule breaks one of a surface atom's bonds (the etchant: H₂; the proton's relay: none; the atom's end groups: F; the atom's bonds to the solid: 3; the kind of bond: one to the solid)", "what_changes": "the surface and its site", "here": "amorphous SiO₂ with 4.1 OH per nm²; site 1; (*O)₃SiF; bond to *O (a back bond)"}, {"series": "A molecule breaks one of a surface atom's bonds (the etchant: H₂; the proton's relay: none; the surface: amorphous SiO₂ with 4.1 OH per nm²; the site: 1; the atom's end groups at first: F; the kind of bond: one to the solid; the earlier steps' gas: HF)", "what_changes": "the number of earlier steps on that atom", "here": "0, (*O)₃SiF, bond to *O (a back bond)"}], "method": {"slab": "The slab was cut from a glass that the learned potential PET-MAD-S 1.6 quenched from the melt, and that r²SCAN+rVV10 relaxed to zero stress. Its lower part is held, and the cut bonds there are capped with H or OH. That potential chose which silanols to condense, and annealed the top, and r²SCAN+rVV10 then chose among several forms. For this record DFT relaxed all but the 34 held atoms of the slab's 100 (Si₂₉H₁₁O₅₉F), in a periodic cell of 12.05 by 12.04 Å at 91° (1.45 nm²) that is 25 Å high. The cell's sides and the held atoms' places were set beforehand, with our DFT code, another plane-wave PAW code.", "dft": "Plane-wave PAW DFT in VASP 6.6.1, with a cutoff of 500 eV, the Γ point alone, Gaussian smearing of 0.01 eV and a dipole correction. Each gas is one molecule in a box, at the same cutoff. The PAW datasets are VASP's F_GW_new, H_GW, O_GW_new and Si, whose projectors are applied in real space on slabs. Structures were converged on r²SCAN+rVV10's own forces, to 0.03 eV/Å unless a doubt says otherwise, by our optimiser, in which a learned potential only chooses the next point. A few later relaxations took BFGS steps instead. Each energy is then a single point from a fresh start, with its total moment held at a whole number. Where a closed shell on a slab had orbitals that polarise easily, or a narrow gap, a start with opposed moments was tried too, and a triplet if that won, if the gap was narrow or, in r²SCAN+rVV10, if one atom had filled and empty levels close together. A molecule with a small gap was tried at other total moments. Other methods began from r²SCAN+rVV10's moments, and on a slab kept an open shell's total. The lowest state is given, and that search can miss a lower one. The values in HSE06-D3(BJ), rev-vdW-DF2 and RPBE are such single points on r²SCAN+rVV10's structures, and not those methods' own minima or saddles. RPBE has no dispersion term, so can put a state that dispersion binds, as it does a large adsorbed molecule, far too high. Short launches in RPBE start each run, seed its spins, and print the charges of r²SCAN+rVV10's orbitals, which they then hold still. Their energies and forces, of which VASP can warn, aren't used. HSE06's exact exchange is on VASP's coarser grid (PRECFOCK = Fast), which by an estimate puts about 1% of such cases off by 0.02 to 0.05 eV, or over 10% of a small value.", "search": "Paths were searched with the potential PET-MAD (PET-MAD-S 1.6, learned from r²SCAN without spin), with D3(BJ) added. From 3 choices of reacting atoms it relaxed 215 poses with the bonds half made, tried to climb from 23 of them to saddles, and drove the bonds from 16 other starts, and found 39 paths, repeats included. 6 of the lowest paths were then tried in DFT. The record gives one that runs downhill from the gas if there is one, and otherwise the lowest, preferring those without side reactions. Each saddle has a negative curvature in DFT, and was followed down on both sides. A lower path, or another reaction altogether, may exist. Any barrier between the gas and the path's start wasn't searched for in DFT. Beside those counts, a second search from 34 new starts, with another learned potential, offered DFT two further paths. The lowest product was also sought by a second search, from new starts.", "clusters": "A value “on a cluster” is the slab's in HSE06-D3(BJ), plus the named method's less HSE06-D3(BJ)'s on H7FO3Si2, which is cut from each structure around the reacting atoms, with H on its 5 cut bonds. A gas is its own cluster. Those runs are PySCF's, all-electron and scalar-relativistic (X2C), with density fitting and no counterpoise correction. The functionals are in x2c-TZVPPall with added diffuse functions, and the VV10 and rVV10 terms are evaluated on densities that were converged without them. CCSD(T) is on restricted Hartree–Fock orbitals in x2c-TZVPPall, with a frozen core, and without the empty natural orbitals that MP2 and HSE06 hardly fill. MP2 adds those orbitals and the step to x2c-QZVPPall with diffuse functions, without extrapolating. Whatever the cluster leaves out, such as most of a molecule's binding by dispersion, stays the hybrid's. As a test of the cut, the change from r²SCAN+rVV10 to HSE06-D3(BJ) in the barrier differs by 0.01 eV between cluster and slab, or 1% of that value. In six steps of deposition, ωB97M-V's values on a cluster lay a mean 0.07 eV (6%) from its values on the whole slab in our DFT code, mostly binding more, and 0.19 eV (25%) for one adsorption.", "zero_point_terms": "They are harmonic, from the vibrations of 8 atoms at and around the reacting bonds, with all the others held. DFT's are from central differences of 0.03 Å, which soften the turning of an X–H, so that a free H₂'s or HF's reads up to about 200i cm⁻¹. "}, "known_errors": ["Where 17 saddles from the same search were set against experiments, mostly for small molecules on silicon and metals, r²SCAN+rVV10's energy from the gas was off by 0.38 eV on average (70% of their mean size), and too low in 16. Against seven measured activation energies of eliminations from silanes, halodisilanes and germanes in the gas, r²SCAN+rVV10 with zero-point terms was off by 0.18 eV on average (8%), and missed our mark on the changes between like reactions (0.28 eV off, or about 100% of their mean size). On those molecules ωB97M-V (7%) and CCSD(T) (5%) met our marks. The highest step of one atom's removal didn't predict the measured activation energies of eight whole etches of Si and SiO₂, and missed our mark. Three of those, all by halogens or their atoms, had a stage for which no path to a stable product was found, and the other five were off by 0.8 eV on average (about 80%). These checks, and any counts of repeated searches, are from calculations in our DFT code, another code. The quickest 26 of 28 steps that were searched afresh in both codes had the same sort of outcome, though in one a search found only a part of the path. Their r²SCAN+rVV10 barriers and other energies differed by a mean 0.018 eV (under 2%), and by at most 0.05 eV but for two reaction energies (0.13 and 0.28 eV), whose searches probably found different products. The other 2 weren't compared.", "In a random 44 steps with a whole barrier, a harder search from another seed moved that by a mean 0.04 eV (3%), and lowered no highest saddle by over 0.05 eV, but in two it found only a barrier 0.3 or 0.5 eV (5 or 48%) higher. Of eight with a partial or stray path, it lowered one by 1.05 eV (75% of those barriers' mean). Of 11 with no barrier, it gave a saddle in one. ", "Energies are electronic ones, extrapolated to no smearing, with no zero-point, thermal or entropy terms and no spin–orbit coupling. They hold for this slab and coverage, and the slab's size wasn't varied for this case."], "doubts": ["This is one patch of 1.5 nm² of one glass, whose sites differ from each other and from other patches'. It has strained small rings, and hollows about 5 Å deep.", "Some of these results are doubtful; see the notes after them."], "reacting_bonds": {"mechanism_searched": "The reacting Si atom gains H, and the O atom from which it parts gains H.", "site_and_mechanism": "directly", "bonds_to_form": ["Si74–H101", "O63–H102"], "bonds_to_break": ["H101–H102", "Si74–O63"]}, "outcome": "One saddle was found on the path.", "values": [{"quantity": "barrier", "definition": "The energy of the saddle less that of the adsorbed complex. The path itself starts 0.24 eV above the latter, and no barrier between those two was calculated.", "eV": {"r²SCAN+rVV10": 2.38, "CCSD(T) on a cluster": 2.66, "HSE06-D3(BJ)": 2.39, "rev-vdW-DF2": 2.3, "RPBE": 2.43, "ωB97M-V on a cluster": 2.54}, "agreement": "The slab's 3 methods with dispersion span 0.09 eV, or 4% of r²SCAN+rVV10's value.", "zero_point_term_to_add_eV": {"r²SCAN+rVV10": 0.08}}, {"quantity": "saddle's energy from the gas", "definition": "The energy of the saddle less that of the reactants apart. It's negative where the saddle lies below the gas's level.", "eV": {"r²SCAN+rVV10": 2.31, "CCSD(T) on a cluster": 2.58, "HSE06-D3(BJ)": 2.3, "rev-vdW-DF2": 2.23, "RPBE": 2.44, "ωB97M-V on a cluster": 2.47}, "agreement": "The slab's 3 methods with dispersion agree on the sign, and span 0.08 eV, or 3% of r²SCAN+rVV10's value. RPBE, without dispersion, has the same sign as r²SCAN+rVV10.", "zero_point_term_to_add_eV": {"r²SCAN+rVV10": 0.14}}, {"quantity": "reverse barrier", "definition": "The energy of the saddle less that of the path's end.", "eV": {"r²SCAN+rVV10": 2.15, "CCSD(T) on a cluster": 2.42, "HSE06-D3(BJ)": 2.27, "rev-vdW-DF2": 2.13, "RPBE": 2.49, "ωB97M-V on a cluster": 2.35}, "agreement": "The slab's 3 methods with dispersion span 0.14 eV, or 7% of r²SCAN+rVV10's value.", "zero_point_term_to_add_eV": {"r²SCAN+rVV10": -0.09}}, {"quantity": "adsorption energy", "definition": "The energy of the adsorbed complex less that of the reactants apart. It's negative where the gas binds, before it reacts. Only places near the reacting sites were searched.", "eV": {"r²SCAN+rVV10": -0.07, "CCSD(T) on a cluster": -0.07, "HSE06-D3(BJ)": -0.08, "rev-vdW-DF2": -0.07, "RPBE": 0.01, "ωB97M-V on a cluster": -0.07}, "agreement": "The slab's 3 methods with dispersion agree on the sign, and span 0.01 eV.", "zero_point_term_to_add_eV": {"r²SCAN+rVV10": 0.05}}, {"quantity": "reaction energy", "definition": "The energy of the path's end less that of the reactants apart. It's negative where the step releases energy. The product is the minimum in which this path ends, and may not be the lowest.", "eV": {"r²SCAN+rVV10": 0.16, "CCSD(T) on a cluster": 0.16, "HSE06-D3(BJ)": 0.03, "rev-vdW-DF2": 0.1, "RPBE": -0.05, "ωB97M-V on a cluster": 0.12}, "agreement": "The slab's 3 methods with dispersion agree on the sign, and span 0.13 eV, or 81% of r²SCAN+rVV10's value. RPBE, without dispersion, has the opposite sign to r²SCAN+rVV10.", "zero_point_term_to_add_eV": {"r²SCAN+rVV10": 0.22}}, {"quantity": "reaction energy to the lowest product found", "definition": "The same equation's energy, to the lowest product found, which was built from another form of it by exchanging the places of unlike groups on one or two atoms, and relaxed by DFT. No path to that product was calculated. This case's series take this value. Its route or site: directly. In it O63 is bonded to H102 and Si48; Si74 is bonded to H101, F100, O78 and O77; H101 is bonded to Si74; H102 is bonded to O63.", "eV": {"r²SCAN+rVV10": 0.07, "HSE06-D3(BJ)": -0.04, "rev-vdW-DF2": 0.02, "RPBE": -0.14}, "agreement": "The slab's 3 methods with dispersion disagree on the sign, and span 0.11 eV. RPBE, without dispersion, has the opposite sign to r²SCAN+rVV10."}], "rate_constants": {"about": "log₁₀ of rates in s⁻¹ over one saddle at one site, by harmonic transition-state theory. Each takes its method's energies, and r²SCAN+rVV10's quantum vibrations of the atoms that the zero-point terms cover, with those under 50 cm⁻¹ raised to that. The spread is that of the methods with dispersion. It isn't the whole error, since tunnelling, other paths, anharmonic motion and the other atoms' entropy are left out. None is given where a barrier is too low for the theory, or from a molecule that the method binds by under 3kT. They haven't been checked against measurements, and aren't rates of growth or etching.", "tables": [{"of": "From the gas over the saddle. It's for a free site and an ideal gas at 1 Torr, and holds while adsorbed molecules mostly desorb again. None is given where they would mostly fill the site.", "rates": [{"celsius": 25, "log10_per_second": {"r²SCAN+rVV10": -36.5, "CCSD(T) on a cluster": -41.2, "HSE06-D3(BJ)": -36.5, "rev-vdW-DF2": -35.2, "RPBE": -38.7, "ωB97M-V on a cluster": -39.2}, "spread_in_decades": 6.0}, {"celsius": 250, "log10_per_second": {"r²SCAN+rVV10": -19.2, "CCSD(T) on a cluster": -21.9, "HSE06-D3(BJ)": -19.2, "rev-vdW-DF2": -18.5, "RPBE": -20.5, "ωB97M-V on a cluster": -20.7}, "spread_in_decades": 3.4}, {"celsius": 600, "log10_per_second": {"r²SCAN+rVV10": -10.1, "CCSD(T) on a cluster": -11.7, "HSE06-D3(BJ)": -10.0, "rev-vdW-DF2": -9.6, "RPBE": -10.8, "ωB97M-V on a cluster": -11.0}, "spread_in_decades": 2.1}]}, {"of": "Backwards from the path's end over the saddle.", "rates": [{"celsius": 25, "log10_per_second": {"r²SCAN+rVV10": -22.8, "CCSD(T) on a cluster": -27.4, "HSE06-D3(BJ)": -24.9, "rev-vdW-DF2": -22.5, "RPBE": -28.7, "ωB97M-V on a cluster": -26.2}, "spread_in_decades": 4.9}, {"celsius": 250, "log10_per_second": {"r²SCAN+rVV10": -7.9, "CCSD(T) on a cluster": -10.6, "HSE06-D3(BJ)": -9.1, "rev-vdW-DF2": -7.8, "RPBE": -11.3, "ωB97M-V on a cluster": -9.8}, "spread_in_decades": 2.8}, {"celsius": 600, "log10_per_second": {"r²SCAN+rVV10": 0.0, "CCSD(T) on a cluster": -1.6, "HSE06-D3(BJ)": -0.8, "rev-vdW-DF2": 0.1, "RPBE": -2.0, "ωB97M-V on a cluster": -1.2}, "spread_in_decades": 1.7}]}]}, "states": {"about": "All of these are r²SCAN+rVV10's, unless a key names another method. An atom's number is its place in the cell, and a bonded neighbour is any atom within about 1.3 times the sum of the covalent radii, which at a saddle can be a mere contact. Energies count from the surface before the step, with any arriving gas far away. An imaginary wavenumber is from DFT's curvature along a direction that the optimiser's model gave, so its size is roughly a lower limit. Stiff vibrations are the harmonic ones above 1300 cm⁻¹, of the atoms around the reacting bonds alone. A slab's gap and edges are those of the whole thin slab at its k-points, surface states and underside included, so they aren't the material's own. Where a molecule has no bound empty level, its LUMO is a state of its box. The dipole is the whole cell's, and is positive where its positive end is on top. Bader's charges are from VASP's smooth valence density, in basins that critic2 found, and in tests lay up to 0.23 e from those of our DFT code (about 6% of Si's, and 10% of H's). ", "in_order": [{"state": "the surface before the step", "is": "a minimum", "lengths_Å": {"Si74–O63": 1.63}, "bonded_neighbours_Å": {"O63": "Si74 1.63, Si48 1.63", "Si74": "F100 1.58, O77 1.60, O78 1.61, O63 1.63"}, "bader_charges_e": {"O63": -1.62, "Si74": 3.26}, "gap_eV": {"r²SCAN+rVV10": 6.22, "HSE06-D3(BJ)": 7.36}, "band_edges_from_the_vacuum_eV": {"r²SCAN+rVV10": {"highest_filled": -8.3, "lowest_empty": -2.08}, "HSE06-D3(BJ)": {"highest_filled": -9.26, "lowest_empty": -1.91}}, "dipole_e_Å": -0.64, "angles_deg": {"Si74–O63–Si48": 125}}, {"state": "the arriving gas", "is": "a molecule of H₂", "lengths_Å": {"H101–H102": 0.74}, "stiff_vibrations_per_cm": [4388], "bonded_neighbours_Å": {"H101": "H102 0.74", "H102": "H101 0.74"}, "bader_charges_e": {"H101": 0.0, "H102": 0.0}, "homo_lumo_gap_eV": {"r²SCAN+rVV10": 10.86, "HSE06-D3(BJ)": 11.46}}, {"state": "the adsorbed complex", "is": "a minimum off the path, the lowest that was found with the gas whole, which may lie at another site", "energy_eV": -0.07, "lengths_Å": {"H101–H102": 0.75, "H102–H93": 2.3, "H101–H93": 2.33}, "stiff_vibrations_per_cm": [4335], "bonded_neighbours_Å": {"H93": "O92 0.96", "H101": "H102 0.75", "H102": "H101 0.75"}, "bader_charges_e": {"H93": 0.67, "H101": -0.01, "H102": 0.02, "sum over the atoms from the gas": 0.01}, "gap_eV": {"r²SCAN+rVV10": 6.24, "HSE06-D3(BJ)": 7.38}, "dipole_e_Å": -0.6}, {"state": "the path's start", "is": "a minimum", "energy_eV": 0.17, "lengths_Å": {"Si74–H101": 3.69, "O63–H102": 2.93, "H101–H102": 0.74, "Si74–O63": 1.63}}, {"state": "the saddle", "is": "a saddle", "energy_eV": 2.31, "lengths_Å": {"Si74–H101": 1.64, "O63–H102": 1.18, "H101–H102": 1.09, "Si74–O63": 1.89}, "angles_deg": {"H102–H101–Si74": 80, "O63–Si74–H101": 73, "H101–H102–O63": 138, "Si74–O63–H102": 68}, "imaginary_wavenumber_per_cm": 1206, "stiff_vibrations_per_cm": [1335, 1773, 1950], "bonded_neighbours_Å": {"O63": "H102 1.18, Si48 1.67, Si74 1.89", "Si74": "F100 1.60, H101 1.64, H102 1.81, O77 1.64, O78 1.66, O63 1.89", "H101": "Si74 1.64", "H102": "O63 1.18, Si74 1.81"}, "bader_charges_e": {"O63": -1.5, "Si74": 3.2, "H101": -0.55, "H102": 0.5, "sum over the atoms from the gas": -0.05}, "gap_eV": {"r²SCAN+rVV10": 6.03, "HSE06-D3(BJ)": 6.93}, "dipole_e_Å": -0.64}, {"state": "the path's end", "is": "a minimum", "energy_eV": 0.16, "lengths_Å": {"Si74–H101": 1.46, "O63–H102": 0.97, "H101–H102": 2.71, "Si74–O63": 3.89}, "stiff_vibrations_per_cm": [2354, 3694], "bonded_neighbours_Å": {"O63": "H102 0.97, Si48 1.61", "Si74": "H101 1.46, F100 1.58, O78 1.61, O77 1.62", "H101": "Si74 1.46", "H102": "O63 0.97"}, "bader_charges_e": {"O63": -1.46, "Si74": 3.13, "H101": -0.66, "H102": 0.66, "sum over the atoms from the gas": 0.0}, "gap_eV": {"r²SCAN+rVV10": 6.46, "HSE06-D3(BJ)": 7.56}, "dipole_e_Å": -0.4}]}, "structures": {"about": "Positions in Å of the reacting groups and the atoms that hold them, with the vacuum along +z. The minima and saddles are r²SCAN+rVV10's. The slab is periodic in its plane, so two bonded atoms may be printed a cell apart.", "the path's start": "Si48 7.62 2.43 11.98; O63 7.20 2.80 13.52; Si74 7.45 1.84 14.80; O77 6.27 0.75 14.90; O78 8.84 1.02 14.89; F100 7.34 2.77 16.08; H101 10.28 4.10 14.08; H102 9.70 4.33 13.67", "the saddle": "Si48 7.60 2.45 11.97; O63 7.16 2.89 13.52; Si74 7.70 1.83 14.97; O77 6.42 0.82 14.79; O78 8.89 0.67 15.02; F100 7.27 2.53 16.34; H101 8.83 2.99 14.81; H102 8.12 3.32 14.05", "the path's end": "Si48 7.52 2.57 11.98; O63 6.74 3.27 13.20; Si74 8.03 0.90 15.99; O77 6.85 0.42 15.00; O78 9.44 0.25 15.56; F100 7.72 0.40 17.46; H101 8.09 2.36 16.01; H102 7.27 3.76 13.85"}, "notes_on_the_results": {"doubts": ["The search met a form of the surface 0.25 eV below the one that it began from, and energies count from the lower. A state that doesn't share that form may be too high by about as much."]}, "run_times": ["search for the lowest product with the learned potential PET-MAD and D3(BJ) (102 atoms): 462 s on 16 vCPUs (Intel Xeon).", "search for the step's paths with the learned potential PET-MAD and D3(BJ) (102 atoms): 5,460 s on 16 vCPUs (AMD EPYC).", "starts for a second search with the learned potential PET-MAD and D3(BJ) (102 atoms): 510 s on 8 vCPUs (AMD EPYC).", "searches for saddles and their ends with a learned potential, and not DFT (102 atoms): 44 s on one shared H100.", "single points on a second search's paths with the learned potential PET-MAD and D3(BJ) (102 atoms): 71 s on 4 vCPUs (AMD EPYC).", "first guesses at the step's saddles with the learned potential PET-MAD and D3(BJ) (102 atoms): 446 s on 16 vCPUs (AMD EPYC).", "relaxations with a learned potential, and not DFT (102 atoms): 52 s on one shared H100.", "checks of the proposed structures with the learned potential PET-MAD and D3(BJ) (102 atoms): 38 s on 8 vCPUs (AMD EPYC).", "single points of a molecule or a capped cluster in HSE06-D3(BJ), ωB97M-V, r²SCAN+rVV10, in a triple-zeta basis, in PySCF, 5 runs (2 to 13 atoms): 5 to 101 s each on 8 vCPUs (AMD EPYC).", "CCSD(T) of a molecule or a capped cluster in a triple-zeta basis, with MP2 in a quadruple-zeta one, in PySCF, 5 runs (2 to 13 atoms): 5 to 187 s each on 8 vCPUs (AMD EPYC)."]}